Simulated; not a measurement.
{"formula": "Cs4AgI3", "space_group": "Cmmm", "property": "orbital make-up of the electronic states", "method": {"name": "r²SCAN+rVV10, with Löwdin's projections of the states", "program": "our DFT code", "known_error": "In our tests on 61 crystals, our DFT code and VASP agreed within 0.05 eV on a centre and 1 point on a share nine times in ten, but another choice of orbitals often changes a share by 10 to 60% of itself, and typically moves a centre by 0.1 eV, or by 0.3 for an early metal's d and 0.7 for a metal's p."}, "notes": ["Our DFT code projects the states on free atoms' orbitals, made orthogonal by Löwdin's method, and our own script averages over energy, so counts and shares are approximate.", "A shell's centre is the mean energy of the middle 80% of its filled states, over all its element's atoms, and its marks are the means around their 10% and 90% points. Its count includes its share of the bonds, so a formally empty shell has one too.", "Energies are from the valence-band top, and states are counted down to −12 eV, or −17 for Cs 5p and I 5p. A shell may have gaps between its marks, so its centre is a mean and needn't be a level. Weight in a distant band can pull a mark far out, and the centre too.", "The shares of the highest filled and the lowest empty state are means over any states that are degenerate with them. Those within 0.3 eV can differ, since a flatter band nearby can outweigh that state.", "The empty d shell of Cs isn't projected on, so the other atoms' shares take in part of that weight.", "These states are calculated without spin–orbit coupling, which would split Cs 5p and I 5p.", "The remaining notes are on the crystal's structure and ground state.", "r²SCAN+rVV10 puts Cu's and Ag's filled d levels too high, so such a compound's gap is typically 1 to 2 eV too narrow, and can close."], "caution": "Some of these results are doubtful; see the notes after them.", "values": {"filled_shells": {"Cs 5p": {"electrons_per_atom": 6.0, "centre_eV": -8.66, "lower_mark_eV": -8.8, "upper_mark_eV": -8.6}, "Ag 4d": {"electrons_per_atom": 10.0, "centre_eV": -2.74, "lower_mark_eV": -2.8, "upper_mark_eV": -2.7}, "I 5p": {"electrons_per_atom": 5.8, "centre_eV": -2.16, "lower_mark_eV": -2.4, "upper_mark_eV": -2.0}}, "shares_within_0.3_eV_of_the_valence_band_top_percent": {"I 5p": 3, "the rest": 97}, "shares_within_0.3_eV_of_the_conduction_band_bottom_percent": {"I 5p": 3, "the rest": 97}, "shares_of_the_highest_filled_state_percent": {"I 5p": 2, "the rest": 98}, "shares_of_the_lowest_empty_state_percent": {"I 5p": 3, "the rest": 97}}, "structure": {"cell": {"a": 10.826, "b": 15.268, "c": 5.387}, "sites": [["Cs", "4g", 0.2535, 0, 0], ["Cs", "4j", 0, 0.2522, 0.5], ["Ag", "2c", 0.5, 0, 0.5], ["I", "2d", 0, 0, 0.5], ["I", "4e", 0.25, 0.25, 0]], "relaxed_in": "r²SCAN+rVV10", "starting_structure": "a calculated one from the Alexandria database"}, "ground_state": {"method": "r²SCAN+rVV10", "program": "our DFT code", "energy_above_hull_meV_per_atom": 94, "magnetic_order": "none"}, "notes_on_the_results": {"notes": ["The highest energy at which Cs 5p holds most of the states is −8.52 eV, and the next band begins 5.75 eV above that.", "The rest of the states lies in shells that aren't named, such as most elements' outer s, or in no orbital, as between the atoms. At the valence-band top and conduction-band bottom it is so large that the named shells are a poor description. Most metals' empty p shells aren't projected on, so their neighbours' counts and shares take in part of that weight."]}, "run_times": {"this_property": ["Our DFT code, r²SCAN+rVV10 single point with density of states (8 atoms, 45 k-points, 539-point k-mesh for the density of states): 36 s on 16 vCPUs (Intel Xeon)."]}}